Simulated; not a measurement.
{"formula": "Ba2ZrS4", "space_group": "I4/mmm", "property": "point defect", "of": {"defect": "interstitial Ba"}, "method": {"name": "r²SCAN+rVV10 supercell at one k-point, searched from several starting structures in PBEsol, corrected for its size, and set against HSE06's band edges", "program": "VASP 6.6.1, with our DFT code for the band edges and the permittivity, and pydefect 0.10.1 for the correction", "known_error": "This sort of defect wasn't checked systematically, but donors' levels deeper than 0.1 eV were 0.4 eV from measured ones on average, and anion vacancies' 0.6 eV; formation energies were 0.5 eV off for Schottky and Frenkel pairs, nearly all in halides, and a like calculation of neutral oxygen vacancies was 0.8 eV off."}, "notes": ["Charges from +2 to 0 were calculated, in a supercell of 56 atoms whose images lie 9.9 Å apart. There, at one mean-value k-point, away from Γ, VASP relaxed six defect structures with PBEsol, and then, with r²SCAN+rVV10, the best at each charge that the defect held. A relaxation stops, often at its first step in the second functional, once it is predicted to gain under 4 meV more in the first or 8 meV in the second, and that gain is counted. One that runs out of steps may have up to 50 meV left. The size correction (after Kumagai and Oba) uses a static permittivity of 17 to 47 by axis.", "Only its likeliest places were calculated, so a lower one may have been missed. Only the nearest neighbours are listed, so longer bonds may be left out."], "caution": "Some of these results are doubtful; see the notes after them.", "structure": {"cell": {"a": 4.959, "c": 15.761}, "sites": [["Ba", "4e", 0, 0, 0.3582], ["Zr", "2a", 0, 0, 0], ["S", "4c", 0, 0.5, 0], ["S", "4e", 0, 0, 0.1636]], "relaxed_in": "r²SCAN+rVV10", "starting_structure": "a calculated one from the Materials Project"}, "values": {"host_band_gap_eV": 1.36, "stable_charges": [2, 1, 0], "further_charges_may_be_stable": true, "transition_levels": [{"charges": "+2/+1", "above_valence_band_eV": 1.34, "below_conduction_band_eV": 0.01, "kind": "shallow donor"}, {"charges": "+1/0", "above_valence_band_eV": 1.35, "below_conduction_band_eV": 0.0, "kind": "shallow donor"}], "formation_energy_with_fermi_level_at_valence_band_top_eV": {"+2": -1.56, "+1": -0.22, "0": 1.13}, "formation_energy_with_fermi_level_in_mid_gap_eV": -0.21, "growth_for_these_energies": {"favours_the_defect": "most", "chemical_potentials_from_elements_at_0_K_eV": {"Ba": -2.83}, "in_equilibrium_with": ["solid BaS from the Materials Project", "solid Ba₃Zr₂S₆ (structure by analogy)"]}, "opposite_growth": {"chemical_potentials_from_elements_at_0_K_eV": {"Ba": -4.74}, "in_equilibrium_with": ["solid Ba₃Zr₂S₇ from the Materials Project", "solid BaS₃ from the Materials Project"], "adds_to_formation_energy_eV": 1.91}}, "ground_state": {"method": "r²SCAN+rVV10", "program": "our DFT code", "energy_above_hull_meV_per_atom": 0, "magnetic_order": "none"}, "notes_on_the_results": {"notes": ["The perfect crystal gains by a distortion that a defect or a carrier set off in another calculation, so it is probably unstable at 0 K, and these numbers are for the undistorted form.", "Aligned by the mean electrostatic potential, HSE06's valence-band top lies 0.35 eV below r²SCAN+rVV10's, and its conduction-band bottom 0.12 eV above r²SCAN+rVV10's, whose gap is 0.89 eV with the supercell's settings. Unless it is said below, a deep level stays put while those edges move, so its depth changes by that edge's shift.", "The level (+2/+1) is shallow: no deeper state of its electron was found by a search that began in PBEsol, and a hydrogen-like model with a calculated band mass of 0.29 free-electron masses binds it by roughly 0.014 eV. The level (+1/0) is shallow: no deeper state of its electron was found by a search that began in PBEsol, and a hydrogen-like model with a calculated band mass of 0.29 free-electron masses binds it by under 0.01 eV.", "At a charge of +2, it has 6 S at 3.04 to 3.38 Å and 4 Ba at 3.49 Å.", "From its element at 0 K, whatever else that would form, it costs 2.83 eV less.", "No run was made at a negative charge, since the search stops where PBEsol shows no level of the defect's own for more electrons, so such a state isn't ruled out.", "With the Fermi level less than 0.78 eV above the valence-band top its energy is below zero, so it would form until it had pushed the Fermi level back.", "The remaining notes are on the crystal's structure and ground state.", "At its size, the gap in r²SCAN+rVV10 is typically 20 to 40% too narrow, by our tests, and can be under half the real one."]}, "run_times": {"this_property": ["Our DFT code, r²SCAN single point, 2 runs (7 atoms): 6 s (75 k-points) and 11 s (243 k-points) on 4 vCPUs (AMD EPYC).", "Our DFT code, r²SCAN single point with band energies, 3 runs (7 atoms, 147 k-points): from 7 s (bands at 4 k-points) to 12 s (bands at 66 k-points) on 4 vCPUs (AMD EPYC), summing to 28 s.", "Our DFT code, HSE06 single point with band energies (7 atoms, 72 k-points, bands at 1 k-point): 32 s on 16 vCPUs (AMD EPYC).", "Our DFT code, r²SCAN DFPT Γ-point phonons, permittivity and Born charges with their ground state (7 atoms, 147 k-points, 1,176-point k-mesh for the density and further k-points of its own for the field's response): 52 s on 16 vCPUs (AMD EPYC).", "Our DFT code, r²SCAN DFPT Γ-point phonons with their ground state (7 atoms, 512 k-points): 44 s on 16 vCPUs (AMD EPYC).", "pydefect, finite-size charge corrections, 6 runs: 2 to 4 s each on 4 vCPUs (AMD EPYC), summing to 17 s.", "Its runs, timed or not, include those on the perfect crystal, and any on an element, but not those behind its hull of competing phases."]}}